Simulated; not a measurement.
{"series": "The Y vacancy on YSi (CrB type)", "what_changes": "the face", "about": "These values are gathered from the members' own records, and the series may have further members that aren't given here. A pair of members is compared in the methods that have both. The methods disagree on it if two put it in opposite orders, each by more than any stated margin, and it's otherwise too close to tell if one is within that margin. Signs are counted likewise. A percentage is null where the mean size is within the margin. Agreement between methods doesn't show that they're right.", "quantities": [{"quantity": "its migration barrier in the easiest direction, in eV", "methods_and_checks": ["Plane-wave DFT, on the structures of each member's meta-GGA, which began from a learned potential's search. PBEsol and RPBE are single points. A migration barrier is the highest saddle of the lowest route found on which the defect advances without end, over the lowest form that has the same atoms, which needn't lie on that route. The faces are bare and relaxed, and are ideal cuts unless a note says otherwise. A plane's energy here is the mean of an ideal cut's two sides, so a single face of another plane can be lower. This method missed its lab check. The main method differed from 11 measured barriers of a metal's own adatom, on faces of Al, Cu, Ir, Rh and W, by 22% on average (9 too high), and gave no value for 1 more. Our limit for passing is 20%. Vacancies, formation energies and compounds' faces are unchecked."], "members": [{"member": "(001)"}, {"member": "(010)", "note": "Its cell has 64 sites. The search found other magnetic states, lower by up to 0.10 eV in r²SCAN. Their energies are used, but their structures weren't relaxed again. r²SCAN tends to overstate metals' magnetism. In r²SCAN the Si adatom on (010) forms for under 0.15 eV, so in equilibrium this face wouldn't stay as it was cut.", "r²SCAN": 2.64, "PBEsol": 2.79, "RPBE": 2.53}, {"member": "(110)"}]}, {"quantity": "its activation energy in the easiest direction, with its effective formation from the bulk at the exact composition, in eV", "methods_and_checks": ["Plane-wave DFT, on the structures of each member's meta-GGA, which began from a learned potential's search. PBEsol and RPBE are single points. A migration barrier is the highest saddle of the lowest route found on which the defect advances without end, over the lowest form that has the same atoms, which needn't lie on that route. The faces are bare and relaxed, and are ideal cuts unless a note says otherwise. A plane's energy here is the mean of an ideal cut's two sides, so a single face of another plane can be lower. This method missed its lab check. The main method differed from 11 measured barriers of a metal's own adatom, on faces of Al, Cu, Ir, Rh and W, by 22% on average (9 too high), and gave no value for 1 more. Our limit for passing is 20%. Vacancies, formation energies and compounds' faces are unchecked."], "members": [{"member": "(001)"}, {"member": "(010)", "note": "Its cell has 64 sites. The search found other magnetic states, lower by up to 0.10 eV in r²SCAN. Their energies are used, but their structures weren't relaxed again. r²SCAN tends to overstate metals' magnetism. In r²SCAN the Si adatom on (010) forms for under 0.15 eV, so in equilibrium this face wouldn't stay as it was cut.", "r²SCAN": 3.24, "PBEsol": 3.54, "RPBE": 3.07}, {"member": "(110)"}]}]}